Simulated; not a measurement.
{"material": "Er₃Si₅ on ZnSe(110)", "family": "semiconductors under one contact", "design": {"semiconductor": "ZnSe", "face": "(110)", "contact": "Er3Si5"}, "name": "Er₃Si₅ on ZnSe(110)", "semiconductor": "ZnSe", "semiconductor_face": "(110)", "contact": "Er3Si5", "contact_structure": "AlB₂ type with ordered vacancies", "contact_space_group": "P-62m", "spin": "none, so any magnetic order is left out", "terminating_element": null, "segregated_element": null, "method": "Periodic cells of alternating semiconductor and contact, each with two interfaces and its own orientation of the contact, which takes the strain. The learned potential PET-MAD chose each cell's endings and arrangement. Our DFT code then relaxed all but the semiconductor's middle in r²SCAN (PAW, 480 eV). A barrier joins r²SCAN's Fermi level to the bulk's HSE06 band edges through the electrostatic potential in that middle, with spin–orbit coupling in the valence edge. It and the interface energy are means of the cell's two interfaces. The interface energy is against the bulk semiconductor and the strained contact, whose strain energy is the learned potential's, at the chemical potentials given, which are in the middle of any range that is left free, and against the pure element for any added atoms. That with no reservoir has each cell at the potentials that favour it least, of those that the two crystals allow. A relaxation has settled once its forces are under 0.12 eV/Å and the next step promises under 0.03 eV, or once they are under 0.35 eV/Å and two steps have gained under 0.03 eV.", "check_against_measurements": {"summary": "The calculated electron barriers were compared with 84 published values, for cleanly laid metals and a few silicides on 16 semiconductors, and their difference between two semiconductors under one contact was 0.42 eV off (root mean square), or 0.38 eV without two partly finished cases. Diamond, SiC, GaN and ZnO were then set aside, as their barriers had been 0.6 to 1.2 eV off in separate checks of changing the contact, and on the other eleven it was 0.30 eV off, against 0.58 eV for predicting none, with barriers that were 0.16 eV too low on average, and nearly 0.4 eV on ZnS, ZnTe and CdTe. The difference between two contacts on one III–V crystal was worse than predicting none, and so was that between two nitrides or other such compounds on Si or Ge. On Ge, counting a later comparison, six of the seven contacts that were calculated under 0.35 eV measure 0.49 to 0.60. The ordered alloys, InAs, GaSb, AlSb, AlP, BP, BAs, BeTe, CdSe, the polar faces of CdS, compound contacts on any of these but Si and Ge, hole barriers, interface energies and the effect of changing the face are unchecked.", "properties": {"electron barrier": {"bar": "missed, with an error in a change of 0.42 eV, against a bar of 0.40 and 1.50 for predicting no change, once two partly finished cases are counted", "least_change_taken_as_resolved": "0.45 eV"}}, "failed": {"a barrier's change between two contacts on one III–V crystal": "an error in a change of 0.22 eV, against a bar of 0.40 and 0.17 for predicting no change", "a barrier's change between two nitrides or other such compounds on Si or Ge": "an error in a change of 0.36 eV, against a bar of 0.40 and 0.26 for predicting no change"}}, "known_limit": "Where our DFT code holds a lanthanide's 4f shell in the core, it uses pslibrary's PAW files with an added f projector. That projector was set by agreement with VASP, so a repeat in VASP isn't wholly independent.", "notes": ["the 4f electrons of Er are held in the core, as for a trivalent atom", "every interface is clean and at 0 K; the search lets the outer 3 to 4 Å of each crystal mix, which for a reactive metal can take up most or all of the contact, as that may be only 11 Å thick", "the search is short and can miss the lowest arrangement, and the barriers have no image lowering or band bending", "the k-mesh is shifted to leave out the zone's centre, so states at a band's very edge aren't sampled; a negative barrier means that the Fermi level lies in the band, and its size is rough", "VASP supplied the band edges' small steps from the k-mesh to the true extrema, and the spin–orbit shift", "the learned potential was given Y in place of Er"], "caution": "Some of these results are doubtful; see the notes after them.", "electron_barrier_eV": 0.96, "hole_barrier_eV": 1.33, "hse06_band_gap_eV": 2.29, "interface_energy_J_per_m2": -0.37, "interface_energy_with_no_reservoir_J_per_m2": 0.55, "values_are": "means over the cells", "cells_without_a_result": 0, "barrier_standard_error_eV": 0.25, "barrier_standard_error_is": "from the difference between a cell's two interfaces", "chemical_potentials_against_the_elements_eV": {"Zn": -0.85, "Se": -0.85, "Er": -0.93, "Si": -0.56}, "cells": [{"contact_face": "(11-20)", "contact_strains_percent": [0.3, -2.7], "area_angstrom2": 90.8, "formula": "Er24Se56Si32Zn49", "electron_barrier_eV": 0.96, "hole_barrier_eV": 1.33, "interface_energy_J_per_m2": -0.37, "rough_electron_barriers_at_the_semiconductors_upper_and_lower_faces_from_the_field_in_its_middle_eV": [0.71, 1.2], "k_mesh": [4, 2, 1], "largest_force_eV_per_angstrom": 0.084, "relaxation_settled": true, "thickest_mixed_layer_angstrom": 0.0, "contact_atoms": 56, "contact_atoms_over_3.6_angstrom_from_the_semiconductors": 32, "structure_from_the_learned_potential": {"lattice_angstrom": [[8.015, 0.0, 0.0], [0.0, 11.334, 0.0], [-2.0, 2.813, 38.951]], "species": ["Si", "Si", "Si", "Si", "Si", "Si", "Si", "Si", "Si", "Si", "Er", "Er", "Er", "Er", "Er", "Er", "Se", "Se", "Se", "Se", "Se", "Se", "Se", "Se", "Zn", "Zn", "Zn", "Zn", "Zn", "Zn", "Zn", "Zn", "Se", "Se", "Se", "Se", "Se", "Se", "Se", "Se", "Zn", "Zn", "Zn", "Zn", "Se", "Se", "Se", "Se", "Zn", "Zn", "Zn", "Zn", "Se", "Se", "Se", "Se", "Zn", "Zn", "Zn", "Zn", "Se", "Se", "Se", "Se", "Zn", "Zn", "Zn", "Zn", "Se", "Se", "Se", "Se", "Zn", "Zn", "Zn", "Zn", "Se", "Se", "Se", "Se", "Zn", "Zn", "Zn", "Zn", "Se", "Se", "Se", "Se", "Zn", "Zn", "Zn", "Zn", "Se", "Se", "Se", "Se", "Zn", "Zn", "Zn", "Zn", "Se", "Zn", "Zn", "Se", "Zn", "Zn", "Se", "Se", "Zn", "Zn", "Zn", "Se", "Se", "Se", "Se", "Zn", "Zn", "Se", "Se", "Se", "Se", "Er", "Er", "Er", "Er", "Er", "Er", "Si", "Si", "Si", "Si", "Si", "Si", "Si", "Si", "Si", "Si", "Er", "Er", "Er", "Er", "Er", "Er", "Si", "Si", "Si", "Si", "Si", "Si", "Si", "Si", "Si", "Si", "Er", "Er", "Er", "Er", "Er", "Er", "Si", "Si"], "cartesian_positions_angstrom": [[8.004, 0.761, -15.703], [3.999, 0.738, -15.68], [4.002, 4.515, -15.663], [-0.005, 4.506, -15.581], [0.002, 10.13, -14.524], [4.011, 10.11, -14.479], [4.006, 6.511, -14.329], [8.012, 6.544, -14.308], [0.001, 2.56, -14.207], [4.008, 2.575, -14.25], [6.01, 4.581, -13.315], [2.0, 4.581, -13.315], [6.014, 8.374, -13.12], [1.998, 8.374, -13.122], [2.0, 0.636, -13.18], [6.01, 0.637, -13.178], [4.005, 10.131, -11.778], [8.013, 10.116, -11.798], [4.005, 3.952, -11.562], [8.013, 3.937, -11.555], [6.01, 7.187, -10.285], [2.003, 7.187, -10.286], [2.003, 1.361, -10.062], [6.011, 1.36, -10.062], [4.007, 5.779, -9.984], [0.0, 5.776, -9.99], [4.007, 11.409, -9.65], [0.0, 11.41, -9.652], [2.004, 8.417, -8.092], [6.012, 8.417, -8.092], [2.002, 2.858, -8.07], [6.012, 2.858, -8.07], [4.007, 4.297, -8.006], [8.014, 4.299, -8.006], [4.008, 9.799, -7.897], [8.015, 9.8, -7.902], [6.011, 7.084, -6.011], [6.011, 1.417, -6.011], [2.004, 7.084, -6.011], [2.004, 1.417, -6.011], [0.0, 0.0, -6.011], [0.0, 5.667, -6.011], [4.007, 0.0, -6.011], [4.007, 5.667, -6.011], [0.0, 9.918, -4.007], [0.0, 4.25, -4.007], [4.007, 9.918, -4.007], [4.007, 4.25, -4.007], [2.004, 2.834, -4.007], [2.004, 8.501, -4.007], [6.011, 2.834, -4.007], [6.011, 8.501, -4.007], [2.004, 1.417, -2.004], [2.004, 7.084, -2.004], [6.011, 1.417, -2.004], [6.011, 7.084, -2.004], [4.007, 5.667, -2.004], [4.007, 0.0, -2.004], [0.0, 5.667, -2.004], [0.0, 0.0, -2.004], [4.007, 4.25, 0.0], [4.007, 9.918, 0.0], [0.0, 4.25, 0.0], [0.0, 9.918, 0.0], [6.011, 8.501, 0.0], [6.011, 2.834, 0.0], [2.004, 8.501, 0.0], [2.004, 2.834, 0.0], [6.011, 7.084, 2.004], [6.011, 1.417, 2.004], [2.004, 7.084, 2.004], [2.004, 1.417, 2.004], [0.0, 0.0, 2.004], [0.0, 5.667, 2.004], [4.007, 0.0, 2.004], [4.007, 5.667, 2.004], [0.0, 9.918, 4.007], [0.0, 4.25, 4.007], [4.007, 9.918, 4.007], [4.007, 4.25, 4.007], [2.004, 2.834, 4.007], [2.004, 8.501, 4.007], [6.011, 2.834, 4.007], [6.011, 8.501, 4.007], [2.004, 1.417, 6.011], [2.004, 7.084, 6.011], [6.011, 1.417, 6.011], [6.011, 7.084, 6.011], [4.007, 5.667, 6.011], [4.007, 0.0, 6.011], [0.0, 5.667, 6.011], [0.0, 0.0, 6.011], [0.021, 4.221, 8.018], [3.986, 4.22, 8.018], [3.991, 9.951, 8.051], [0.016, 9.95, 8.05], [6.011, 8.553, 7.967], [6.012, 2.856, 7.982], [2.005, 8.507, 7.974], [2.005, 2.772, 8.054], [6.011, 7.022, 9.876], [4.042, 5.61, 10.024], [7.981, 5.611, 10.024], [2.004, 7.035, 9.929], [7.99, 11.393, 10.035], [4.032, 11.395, 10.035], [6.011, 1.474, 10.021], [2.002, 1.469, 10.193], [2.009, 8.65, 11.704], [6.013, 8.323, 11.847], [2.004, 3.264, 11.933], [4.169, 9.914, 12.06], [7.858, 9.911, 12.058], [4.174, 4.363, 12.141], [7.849, 4.363, 12.14], [6.011, 2.646, 12.234], [6.014, 0.308, 13.391], [2.001, 7.31, 13.727], [6.007, 7.332, 14.156], [2.002, 11.189, 14.23], [2.0, 3.437, 14.517], [3.943, 5.463, 15.07], [0.057, 5.464, 15.073], [3.928, 9.163, 15.17], [0.071, 9.161, 15.17], [0.001, 1.679, 15.325], [3.995, 1.679, 15.33], [6.008, 11.027, 16.057], [6.006, 3.612, 16.163], [2.002, 7.314, 16.504], [2.002, 11.122, 16.559], [6.01, 5.688, 17.285], [2.002, 5.154, 17.394], [6.008, 9.039, 17.379], [6.009, 1.644, 17.493], [1.998, 1.97, 17.446], [2.001, 9.217, 17.902], [4.043, 11.101, 18.576], [-0.041, 11.096, 18.575], [4.074, 3.541, 18.676], [-0.072, 3.542, 18.674], [4.013, 7.322, 18.656], [-0.011, 7.322, 18.655], [6.009, 5.446, 19.675], [2.001, 5.494, 19.77], [6.008, 9.408, 19.848], [2.003, 10.672, 20.695], [6.011, 1.372, 19.931], [1.999, 1.532, 19.783], [6.009, 7.352, 20.976], [2.0, 7.604, 20.842], [6.009, 3.509, 20.913], [2.002, 3.531, 20.939], [3.994, 5.46, 22.117], [0.009, 5.459, 22.119], [4.045, 9.187, 22.158], [-0.042, 9.188, 22.158], [3.991, 1.631, 22.087], [0.013, 1.633, 22.089], [6.006, 11.079, 23.004], [1.997, 11.07, 23.087]]}, "structure_relaxed_in_r2scan": {"lattice_angstrom": [[8.015, 0.0, 0.0], [0.0, 11.334, 0.0], [-2.002, 2.893, 38.511]], "species": ["Si", "Si", "Si", "Si", "Si", "Si", "Si", "Si", "Si", "Si", "Er", "Er", "Er", "Er", "Er", "Er", "Se", "Se", "Se", "Se", "Se", "Se", "Se", "Se", "Zn", "Zn", "Zn", "Zn", "Zn", "Zn", "Zn", "Zn", "Se", "Se", "Se", "Se", "Se", "Se", "Se", "Se", "Zn", "Zn", "Zn", "Zn", "Se", "Se", "Se", "Se", "Zn", "Zn", "Zn", "Zn", "Se", "Se", "Se", "Se", "Zn", "Zn", "Zn", "Zn", "Se", "Se", "Se", "Se", "Zn", "Zn", "Zn", "Zn", "Se", "Se", "Se", "Se", "Zn", "Zn", "Zn", "Zn", "Se", "Se", "Se", "Se", "Zn", "Zn", "Zn", "Zn", "Se", "Se", "Se", "Se", "Zn", "Zn", "Zn", "Zn", "Se", "Se", "Se", "Se", "Zn", "Zn", "Zn", "Zn", "Se", "Zn", "Zn", "Se", "Zn", "Zn", "Se", "Se", "Zn", "Zn", "Zn", "Se", "Se", "Se", "Se", "Zn", "Zn", "Se", "Se", "Se", "Se", "Er", "Er", "Er", "Er", "Er", "Er", "Si", "Si", "Si", "Si", "Si", "Si", "Si", "Si", "Si", "Si", "Er", "Er", "Er", "Er", "Er", "Er", "Si", "Si", "Si", "Si", "Si", "Si", "Si", "Si", "Si", "Si", "Er", "Er", "Er", "Er", "Er", "Er", "Si", "Si"], "cartesian_positions_angstrom": [[8.012, 0.67, -15.496], [4.004, 0.659, -15.499], [4.004, 4.404, -15.461], [-0.003, 4.398, -15.395], [-0.004, 10.006, -14.416], [4.004, 10.051, -14.329], [4.004, 6.391, -14.11], [8.011, 6.436, -14.179], [-0.003, 2.475, -14.032], [4.004, 2.48, -14.058], [6.024, 4.453, -13.225], [1.984, 4.453, -13.225], [6.019, 8.285, -13.14], [1.989, 8.285, -13.14], [1.987, 0.514, -13.172], [6.021, 0.514, -13.172], [4.004, 10.031, -11.788], [8.012, 10.048, -11.794], [4.004, 3.974, -11.487], [8.011, 3.946, -11.455], [6.012, 7.221, -10.258], [1.999, 7.221, -10.258], [2.003, 1.355, -10.092], [6.007, 1.355, -10.092], [4.005, 5.832, -9.956], [-0.002, 5.823, -9.957], [4.005, 11.438, -9.64], [-0.002, 11.424, -9.655], [2.0, 8.428, -8.094], [6.012, 8.429, -8.094], [2.002, 2.852, -8.086], [6.01, 2.852, -8.086], [4.006, 4.286, -7.999], [8.014, 4.284, -7.993], [4.006, 9.806, -7.902], [8.013, 9.809, -7.899], [6.011, 7.084, -6.011], [6.011, 1.417, -6.011], [2.004, 7.084, -6.011], [2.004, 1.417, -6.011], [0.0, 0.0, -6.011], [0.0, 5.667, -6.011], [4.007, 0.0, -6.011], [4.007, 5.667, -6.011], [0.0, 9.918, -4.007], [0.0, 4.25, -4.007], [4.007, 9.918, -4.007], [4.007, 4.25, -4.007], [2.004, 2.834, -4.007], [2.004, 8.501, -4.007], [6.011, 2.834, -4.007], [6.011, 8.501, -4.007], [2.004, 1.417, -2.004], [2.004, 7.084, -2.004], [6.011, 1.417, -2.004], [6.011, 7.084, -2.004], [4.007, 5.667, -2.004], [4.007, 0.0, -2.004], [0.0, 5.667, -2.004], [0.0, 0.0, -2.004], [4.007, 4.25, 0.0], [4.007, 9.918, 0.0], [0.0, 4.25, 0.0], [0.0, 9.918, 0.0], [6.011, 8.501, 0.0], [6.011, 2.834, 0.0], [2.004, 8.501, 0.0], [2.004, 2.834, 0.0], [6.011, 7.084, 2.004], [6.011, 1.417, 2.004], [2.004, 7.084, 2.004], [2.004, 1.417, 2.004], [0.0, 0.0, 2.004], [0.0, 5.667, 2.004], [4.007, 0.0, 2.004], [4.007, 5.667, 2.004], [0.0, 9.918, 4.007], [0.0, 4.25, 4.007], [4.007, 9.918, 4.007], [4.007, 4.25, 4.007], [2.004, 2.834, 4.007], [2.004, 8.501, 4.007], [6.011, 2.834, 4.007], [6.011, 8.501, 4.007], [2.004, 1.417, 6.011], [2.004, 7.084, 6.011], [6.011, 1.417, 6.011], [6.011, 7.084, 6.011], [4.007, 5.667, 6.011], [4.007, 0.0, 6.011], [0.0, 5.667, 6.011], [0.0, 0.0, 6.011], [0.018, 4.219, 8.012], [3.988, 4.219, 8.012], [3.985, 9.953, 8.05], [0.022, 9.953, 8.05], [6.01, 8.574, 7.962], [6.01, 2.846, 8.001], [2.003, 8.499, 7.992], [2.003, 2.771, 8.066], [6.01, 7.042, 9.862], [4.06, 5.61, 10.027], [7.96, 5.61, 10.027], [2.003, 7.015, 9.947], [7.991, 11.386, 10.059], [4.029, 11.386, 10.059], [6.01, 1.459, 10.027], [2.003, 1.466, 10.195], [2.002, 8.667, 11.708], [6.009, 8.312, 11.865], [2.002, 3.297, 11.917], [4.152, 9.891, 12.065], [7.867, 9.891, 12.065], [4.183, 4.37, 12.118], [7.836, 4.37, 12.117], [6.01, 2.639, 12.236], [6.011, 0.359, 13.475], [2.002, 7.271, 13.79], [6.01, 7.335, 14.15], [2.002, 11.208, 14.225], [2.002, 3.443, 14.468], [3.943, 5.468, 15.041], [0.061, 5.468, 15.041], [3.915, 9.192, 15.152], [0.089, 9.192, 15.152], [0.05, 1.673, 15.347], [3.955, 1.673, 15.346], [6.009, 11.034, 16.009], [6.009, 3.607, 16.054], [2.002, 7.402, 16.402], [2.002, 11.105, 16.547], [6.009, 5.686, 17.204], [2.002, 5.15, 17.22], [6.009, 9.059, 17.291], [6.009, 1.663, 17.382], [2.002, 1.994, 17.362], [2.002, 9.222, 17.958], [4.07, 11.108, 18.454], [-0.066, 11.108, 18.454], [4.079, 3.559, 18.521], [-0.075, 3.559, 18.521], [4.023, 7.34, 18.543], [-0.019, 7.34, 18.544], [6.009, 5.452, 19.54], [2.002, 5.501, 19.554], [6.009, 9.482, 19.759], [2.002, 10.603, 20.479], [6.009, 1.356, 19.797], [2.002, 1.503, 19.645], [6.009, 7.38, 20.781], [2.002, 7.6, 20.649], [6.009, 3.499, 20.707], [2.002, 3.545, 20.699], [4.004, 5.408, 21.866], [-0.001, 5.408, 21.866], [4.023, 9.185, 21.957], [-0.019, 9.184, 21.957], [3.964, 1.65, 21.887], [0.039, 1.65, 21.887], [6.009, 11.061, 22.665], [2.002, 11.059, 22.895]]}}], "notes_on_the_results": {"notes": ["in cell 1 the two interfaces together are rich in the semiconductor's anions, as the search could choose among a face's endings and add atoms; a real contact with fewer to draw on could have another barrier", "a negative interface energy may mean that the two crystals gain by reacting, or may come from where a free chemical potential was put in its range. The barrier is that of the arrangements found, and another search could give a different one", "the search could add or remove atoms at the chemical potentials given, as if from a reservoir, and the interface energy includes what that gained; had the two crystals been their only source, with pure elements left over, the same cells would give 0.55 J/m², or less if those elements reacted in turn", "the calculated gap is 0.2 to 0.4 eV narrower than the measured one"]}, "run_times": ["structure search with the learned potential PET-MAD (161 atoms): 929 s on 16 vCPUs (AMD EPYC).", "r²SCAN relaxation in our DFT code (161 atoms): 500 s on 16 vCPUs (AMD EPYC).", "r²SCAN single point in our DFT code (161 atoms): 1,281 s on 16 vCPUs (AMD EPYC)."]}